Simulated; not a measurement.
{"formula": "Y4ZnSb", "space_group": "F-43m", "property": "orbital make-up of the electronic states", "method": {"name": "r²SCAN, with Löwdin's projections of the states", "program": "our DFT code", "known_error": "In our tests on 61 crystals, our DFT code and VASP agreed within 0.05 eV on a centre and 1 point on a share nine times in ten, but another choice of orbitals often changes a share by 10 to 60% of itself, and typically moves a centre by 0.1 eV, or by 0.3 for an early metal's d and 0.7 for a metal's p."}, "notes": ["Our DFT code projects the states on free atoms' orbitals, made orthogonal by Löwdin's method, and our own script averages over energy, so counts and shares are approximate.", "A shell's centre is the mean energy of the middle 80% of its filled states, over all its element's atoms, and its marks are the means around their 10% and 90% points. Its count includes its share of the bonds, so a formally empty shell has one too.", "In our tests against measurement (in arXiv:1505.05245 and arXiv:2007.11150), r²SCAN put the d states of Zn and Cd 1.6 to 3.2 eV too high.", "Energies are from the Fermi level, and states are counted down to −17 eV. A shell may have gaps between its marks, so its centre is a mean and needn't be a level. Weight in a distant band can pull a mark far out, and the centre too.", "Densities of states are of both spins, and are converged to about 5%, except beside narrow peaks and in dips. Those at the Fermi level are averaged over about 0.1 eV, so beside a steep edge they take in its tail.", "The rest of the states lies in shells that aren't named, such as most elements' outer s, or in no orbital, as between the atoms. Most metals' empty p shells aren't projected on, so their neighbours' counts and shares take in part of that weight.", "The d shell of Y is wide enough to take in part of the neighbours' states, so its weight in the filled states and at the Fermi level can be too high.", "These states are calculated without spin–orbit coupling, which would split Sb 5p."], "caution": "The crystal's structure or ground state is in some doubt; see the notes after the results.", "structure": {"cell": {"a": 13.906}, "sites": [["Y", "16e", 0.1181, 0.1181, 0.1181], ["Y", "24f", 0.3111, 0, 0], ["Y", "24g", 0.5631, 0.25, 0.25], ["Zn", "16e", 0.9021, 0.9021, 0.9021], ["Sb", "16e", 0.3476, 0.3476, 0.3476]], "relaxed_in": "r²SCAN", "starting_structure": "a calculated one from the Alexandria database"}, "values": {"filled_shells": {"Y 4d": {"electrons_per_atom": 2.2, "centre_eV": -1.46, "lower_mark_eV": -4.5, "upper_mark_eV": -0.3}, "Zn 3d": {"electrons_per_atom": 9.9, "centre_eV": -7.06, "lower_mark_eV": -7.1, "upper_mark_eV": -7.0}, "Sb 5s": {"electrons_per_atom": 1.5, "centre_eV": -9.85, "lower_mark_eV": -10.5, "upper_mark_eV": -7.9}, "Sb 5p": {"electrons_per_atom": 3.8, "centre_eV": -3.09, "lower_mark_eV": -4.3, "upper_mark_eV": -1.4}}, "states_at_the_fermi_level_per_eV_per_atom": 0.68, "mean_states_per_eV_per_atom_in_ranges_from_the_fermi_level": {"−1.5 to 0 eV": 0.81, "−0.3 to 0 eV": 0.51, "0 to 0.3 eV": 0.69, "0 to 1.5 eV": 1.02}, "shares_at_the_fermi_level_percent": {"Y 4d": 84, "Sb 5p": 1, "the rest": 14}, "states_at_the_fermi_level_per_eV_per_atom_of_its_element": {"Y 4d": 0.86, "Zn 3d": 0.019, "Sb 5s": 0.005, "Sb 5p": 0.059}}, "ground_state": {"method": "r²SCAN", "program": "our DFT code", "energy_above_hull_meV_per_atom": 80, "magnetic_order": "ferromagnetic"}, "notes_on_the_results": {"notes": ["Within 1.5 eV of the Fermi level the density of states, per eV and atom and averaged over about 0.1 eV, is highest (1.62) at +1.35 eV. Within 1.5 eV of the Fermi level it is lowest (0.49) at −0.20 eV.", "The remaining notes are on the crystal's structure and ground state.", "DFT often gives a metal weak moments that the real one lacks, so this one's may not be real."]}, "run_times": {"this_property": ["Our DFT code, r²SCAN single point with density of states (24 atoms, 5×5×5 k-mesh, 8×8×8 k-mesh for the density of states, spin-polarised): 3.7 min on 16 vCPUs (Intel Xeon)."]}}